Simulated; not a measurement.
{"material": "amorphous SiO₂/largely crystalline HfO₂ with an oxide layer of 75% La and 25% Lu", "family": "dipole layers between amorphous silica and largely crystalline hafnia", "design": {"dopant": "Lu", "codopant": "La", "share": 75}, "added_cations_1e14_per_cm2": {"La": 5.44, "Lu": 1.81}, "method": "Learned potentials made this structure. NEP89 quenched the two films, and PET-MAD relaxed them, and then, with every mass set to 25 u, melted the middle of the stack at 5000 K, held it at 3200 K for 4.5 ps, cooled it to 1400 K in 9 ps and then to 100 K, and relaxed it. r²SCAN at 500 eV (PAW, Γ point, dipole correction) then relaxed it for up to 12 steps, towards 0.12 eV/Å. Atoms tagged 0 stayed where the potentials put them, and those tagged 2 moved as one body. The undoped stacks' and crystalline oxides' values were calculated beforehand in the DFT code, with the same PAW files. A threshold shift is the vacuum step of a blank, which is the same stack with a layer of HfO₂, less this stack's.", "check_against_measurements": "This method missed its check: for six elements, differences between mean shifts were 0.32 V off, where 0.25 was allowed and predicting no change gives 0.44. That supports a large change's direction, and not its size. The other quantities are unchecked. No measured shift was compared for Lu.", "limits": "There is no silicon channel, gate metal or fixed charge, and the layer was put at the interface by hand. The potentials have no explicit long-range electrostatics. PET-MAD's energies favour large dipoles more than r²SCAN's do, so it probably exaggerates differences between layers. The slab's free faces can set its gap. The melt's height is fixed by an assumed volume for each oxide, which the added thickness mostly repeats.", "note": "This is one small glass. Its step scatters from glass to glass by 0.6 to 1.2 V, depending on the layer, so only the mean of many is a prediction. A state's shares are as the DFT code divides it among the atoms, and another division would give other shares.", "zero_of_the_shifts": "The blank only adds HfO₂ to HfO₂, which should shift nothing, yet its vacuum step lies 0.26 ± 0.05 V from that of the stack with no layer, for an unknown cause. So the zero of these shifts is unsure by about that much, and those from the blank were mostly more negative than the measured ones.", "threshold_shift_of_all_cells_V": {"mean": -0.518, "standard_error": 0.065, "cells": 128, "mean_from_the_stack_with_no_layer": -0.254}, "r2SCAN": {"vacuum_step_hafnia_less_silica_eV": -1.48, "slab_gap_eV": 3.575, "highest_filled_state_shares": {"O": 0.88, "Si": 0.02, "Hf": 0.01, "La": 0.02, "Lu": 0.08}, "lowest_empty_state_shares": {"O": 0.32, "Si": 0.0, "Hf": 0.16, "La": 0.52, "Lu": 0.0}, "threshold_shift_V": 0.309, "largest_force_left_eV_per_angstrom": 0.084, "dopants": {"La": {"effective_coordination_number": 5.16, "oxygen_bond_angstrom": 2.419, "share_of_its_oxygens_on_Si": 0.35, "share_of_its_oxygens_on_Hf": 0.68}, "Lu": {"effective_coordination_number": 4.79, "oxygen_bond_angstrom": 2.18, "share_of_its_oxygens_on_Si": 0.64, "share_of_its_oxygens_on_Hf": 0.45}}, "Si_O_Si_bridges": 37, "oxygens_on_one_Si": 21, "O_O_bonds": 0}, "structure_from_the_learned_potentials": {"cell_angstrom": [10.5, 10.5, 29.0], "elements": "O O O O O Si Si O O O O O O O Si O O Si O O O Si Si Si Si O O Si O O O Si O Si O O O O O O O Si O O O Si O Si O O Si Si O O Si O Si O O Si Si O O O Si O Si O O Si O Si Hf Hf Hf Hf Hf O O O O Hf O O Hf O Hf Hf Hf O O O O Hf O Hf O O O O O O O O O O O O O O O Hf Hf O Hf O Hf O O O Hf O Hf O O O O Hf O Hf O Hf Hf Hf O O O O O O O O O Hf O La Lu O La Lu La La O La O O O La O O O O O O", "tags": "11101111001111100001111010001011000001101101100001000001001011000110000121212121212221212211122211122221221121121221221211112211111121221221221111111111111111111111", "positions_angstrom": [[0.633, 10.101, 13.319], [2.386, 7.2, 9.957], [2.247, 4.414, 9.777], [6.349, 4.383, 5.553], [6.999, 9.009, 9.042], [2.652, 1.231, 17.024], [3.53, 3.785, 10.552], [4.777, 4.817, 10.503], [3.03, 7.819, 5.905], [0.044, 4.913, 8.283], [9.819, 9.265, 10.195], [0.822, 6.909, 12.701], [8.011, 0.718, 10.323], [8.014, 2.976, 11.901], [6.153, 3.474, 17.037], [4.617, 9.996, 6.074], [5.6, 1.878, 5.559], [1.66, 4.864, 8.34], [2.139, 3.711, 7.307], [3.938, 9.011, 12.997], [5.261, 7.174, 11.513], [7.927, 2.31, 10.382], [2.472, 8.637, 9.264], [7.954, 4.515, 5.817], [5.864, 6.038, 10.569], [3.749, 8.804, 8.254], [10.024, 2.492, 7.239], [2.183, 3.877, 5.686], [6.582, 2.842, 9.676], [4.959, 3.397, 7.632], [5.539, 0.082, 10.727], [0.106, 5.725, 13.556], [3.728, 3.622, 5.256], [8.817, 10.15, 5.953], [9.662, 0.844, 5.222], [1.021, 2.878, 5.091], [1.15, 9.013, 8.252], [7.421, 3.246, 18.06], [6.287, 6.479, 9.066], [2.187, 6.271, 7.744], [3.156, 3.25, 12.024], [8.074, 4.61, 12.255], [5.723, 0.973, 8.032], [7.455, 9.012, 11.716], [2.517, 9.603, 10.568], [6.803, 7.678, 8.104], [1.872, 5.429, 5.278], [10.202, 9.527, 8.736], [5.679, 7.827, 6.935], [6.911, 7.572, 14.638], [5.149, 3.364, 6.005], [10.038, 2.383, 5.611], [9.385, 9.998, 7.454], [8.171, 4.303, 7.432], [5.798, 0.552, 6.45], [4.025, 2.377, 9.794], [9.48, 3.697, 8.181], [8.848, 3.365, 5.071], [7.125, 1.02, 13.85], [4.233, 8.568, 6.74], [6.962, 9.89, 10.462], [9.162, 3.041, 9.611], [7.244, 10.468, 6.07], [8.555, 5.945, 5.3], [9.135, 7.288, 6.02], [4.48, 1.623, 14.124], [5.328, 2.342, 8.802], [8.223, 7.359, 7.379], [0.26, 7.228, 6.198], [1.817, 6.752, 6.233], [8.934, 8.699, 5.218], [5.834, 1.078, 14.794], [0.919, 1.341, 23.493], [4.194, 4.714, 19.41], [3.513, 3.092, 22.408], [2.4, 8.338, 19.789], [8.762, 6.591, 22.385], [6.099, 5.477, 19.246], [2.397, 4.84, 22.112], [7.354, 4.654, 13.706], [7.642, 4.842, 22.1], [0.271, 0.058, 15.109], [4.884, 3.096, 23.881], [7.326, 10.086, 23.918], [6.178, 1.34, 23.504], [4.188, 7.707, 15.386], [3.514, 6.593, 22.405], [7.841, 5.892, 15.5], [8.76, 10.091, 22.384], [2.07, 3.089, 23.929], [2.397, 2.54, 16.121], [9.849, 4.87, 18.702], [6.388, 2.279, 15.893], [6.179, 4.841, 23.501], [10.128, 3.091, 23.86], [0.923, 4.839, 23.495], [6.178, 0.84, 19.34], [1.068, 4.745, 14.434], [3.842, 3.027, 20.343], [4.923, 1.348, 21.923], [4.924, 8.342, 21.921], [7.327, 6.592, 23.916], [2.069, 6.592, 23.922], [4.156, 0.676, 17.388], [7.643, 8.341, 22.097], [10.171, 1.345, 21.903], [8.932, 10.42, 20.216], [8.863, 4.198, 15.859], [10.171, 8.345, 21.905], [1.996, 10.414, 16.27], [9.154, 9.418, 15.148], [6.18, 8.339, 23.5], [5.106, 7.562, 13.621], [7.327, 3.092, 23.918], [0.922, 8.342, 23.492], [3.777, 6.683, 20.264], [3.512, 10.094, 22.404], [4.883, 10.094, 23.876], [3.008, 8.226, 17.992], [2.068, 10.092, 23.925], [4.307, 1.248, 19.464], [8.337, 6.644, 20.236], [8.051, 1.234, 18.922], [3.668, 9.995, 20.265], [10.13, 6.592, 23.859], [4.883, 6.593, 23.881], [8.479, 2.965, 20.324], [4.175, 9.091, 16.682], [0.97, 9.735, 19.616], [0.872, 4.94, 19.979], [2.221, 1.476, 18.593], [7.991, 4.695, 19.51], [8.76, 3.092, 22.385], [0.533, 1.251, 19.874], [2.395, 1.344, 22.11], [10.171, 4.84, 21.907], [9.996, 1.751, 18.286], [2.398, 8.345, 22.112], [4.921, 4.846, 21.922], [0.907, 7.003, 19.876], [10.127, 10.097, 23.858], [7.642, 1.341, 22.106], [5.834, 8.573, 17.679], [7.462, 8.962, 16.244], [10.079, 1.876, 15.117], [6.005, 7.767, 19.82], [8.252, 2.675, 14.395], [7.311, 5.503, 11.18], [9.61, 8.373, 19.119], [2.689, 7.55, 11.931], [9.401, 8.643, 12.68], [3.363, 3.998, 14.201], [6.173, 4.88, 16.253], [0.32, 3.607, 16.741], [8.243, 10.123, 17.681], [3.79, 6.055, 13.319], [4.814, 3.33, 17.958], [3.757, 0.578, 11.88], [9.482, 6.539, 14.411], [9.667, 4.86, 12.469], [8.217, 7.235, 17.03], [1.047, 3.054, 20.42], [5.778, 10.108, 15.523], [2.357, 4.844, 18.653]]}, "structure_after_r2SCAN": {"cell_angstrom": [10.5, 10.5, 29.0], "elements": "O O O O O Si Si O O O O O O O Si O O Si O O O Si Si Si Si O O Si O O O Si O Si O O O O O O O Si O O O Si O Si O O Si Si O O Si O Si O O Si Si O O O Si O Si O O Si O Si Hf Hf Hf Hf Hf O O O O Hf O O Hf O Hf Hf Hf O O O O Hf O Hf O O O O O O O O O O O O O O O Hf Hf O Hf O Hf O O O Hf O Hf O O O O Hf O Hf O Hf Hf Hf O O O O O O O O O Hf O La Lu O La Lu La La O La O O O La O O O O O O", "tags": "11101111001111100001111010001011000001101101100001000001001011000110000121212121212221212211122211122221221121121221221211112211111121221221221111111111111111111111", "positions_angstrom": [[0.617, 10.233, 13.23], [2.36, 7.212, 9.944], [2.228, 4.416, 9.777], [6.349, 4.383, 5.553], [6.995, 9.006, 9.045], [2.559, 1.326, 16.931], [3.52, 3.79, 10.522], [4.769, 4.81, 10.478], [3.03, 7.819, 5.905], [0.044, 4.913, 8.283], [9.807, 9.28, 10.192], [0.785, 6.986, 12.644], [7.99, 0.722, 10.363], [8.012, 3.034, 11.884], [6.007, 3.647, 16.902], [4.617, 9.996, 6.074], [5.6, 1.878, 5.559], [1.66, 4.864, 8.34], [2.139, 3.711, 7.307], [3.928, 9.069, 12.939], [5.25, 7.175, 11.466], [7.919, 2.317, 10.385], [2.467, 8.643, 9.247], [7.954, 4.515, 5.817], [5.843, 6.04, 10.518], [3.749, 8.804, 8.254], [10.024, 2.492, 7.239], [2.183, 3.877, 5.686], [6.572, 2.841, 9.681], [4.959, 3.397, 7.632], [5.5, 0.112, 10.674], [0.063, 5.811, 13.492], [3.728, 3.622, 5.256], [8.817, 10.15, 5.953], [9.662, 0.844, 5.222], [1.021, 2.878, 5.091], [1.15, 9.013, 8.252], [7.23, 3.397, 17.967], [6.24, 6.469, 9.013], [2.187, 6.271, 7.744], [3.124, 3.266, 11.987], [8.069, 4.68, 12.178], [5.723, 0.973, 8.032], [7.385, 9.013, 11.712], [2.49, 9.636, 10.525], [6.803, 7.678, 8.104], [1.872, 5.429, 5.278], [10.202, 9.527, 8.736], [5.679, 7.827, 6.935], [6.901, 7.706, 14.554], [5.149, 3.364, 6.005], [10.038, 2.383, 5.611], [9.385, 9.998, 7.454], [8.171, 4.303, 7.432], [5.798, 0.552, 6.45], [4.003, 2.381, 9.767], [9.48, 3.697, 8.181], [8.848, 3.365, 5.071], [7.026, 1.168, 13.767], [4.233, 8.568, 6.74], [6.917, 9.903, 10.456], [9.16, 3.026, 9.604], [7.244, 10.468, 6.07], [8.555, 5.945, 5.3], [9.135, 7.288, 6.02], [4.362, 1.686, 14.069], [5.326, 2.339, 8.799], [8.223, 7.359, 7.379], [0.26, 7.228, 6.198], [1.817, 6.752, 6.233], [8.934, 8.699, 5.218], [5.744, 1.209, 14.718], [0.752, 1.516, 23.37], [3.999, 4.877, 19.217], [3.346, 3.266, 22.286], [2.244, 8.508, 19.666], [8.595, 6.766, 22.262], [5.919, 5.626, 19.105], [2.23, 5.015, 21.99], [7.332, 4.795, 13.614], [7.475, 5.017, 21.978], [0.224, 0.205, 15.002], [4.717, 3.27, 23.759], [7.159, 10.26, 23.796], [6.011, 1.514, 23.382], [4.182, 7.813, 15.318], [3.347, 6.768, 22.283], [7.798, 6.027, 15.425], [8.593, 10.266, 22.261], [1.904, 3.264, 23.807], [2.29, 2.621, 16.017], [9.678, 5.027, 18.605], [6.255, 2.431, 15.796], [6.012, 5.016, 23.379], [9.961, 3.266, 23.737], [0.756, 5.013, 23.372], [6.022, 0.994, 19.218], [1.013, 4.848, 14.388], [3.716, 3.219, 20.209], [4.756, 1.522, 21.8], [4.757, 8.516, 21.799], [7.16, 6.766, 23.793], [1.902, 6.766, 23.799], [4.064, 0.81, 17.308], [7.476, 8.515, 21.975], [10.004, 1.519, 21.781], [8.77, 10.595, 20.101], [8.769, 4.314, 15.81], [10.004, 8.52, 21.782], [1.92, 10.5, 16.187], [9.124, 9.558, 15.056], [6.013, 8.513, 23.377], [5.102, 7.634, 13.546], [7.16, 3.267, 23.795], [0.756, 8.517, 23.37], [3.589, 6.817, 20.152], [3.345, 10.269, 22.282], [4.716, 10.269, 23.754], [2.988, 8.35, 17.923], [1.901, 10.266, 23.803], [4.158, 1.411, 19.382], [8.151, 6.809, 20.119], [7.893, 1.394, 18.796], [3.498, 10.168, 20.163], [9.962, 6.767, 23.737], [4.716, 6.768, 23.759], [8.306, 3.138, 20.21], [4.113, 9.22, 16.574], [0.816, 9.892, 19.438], [0.696, 5.104, 19.864], [2.092, 1.616, 18.483], [7.817, 4.854, 19.387], [8.593, 3.267, 22.262], [0.388, 1.416, 19.754], [2.228, 1.518, 21.987], [10.004, 5.014, 21.784], [9.849, 1.946, 18.191], [2.231, 8.52, 21.989], [4.754, 5.021, 21.8], [0.758, 7.167, 19.75], [9.96, 10.272, 23.736], [7.475, 1.515, 21.984], [5.78, 8.721, 17.568], [7.408, 9.11, 16.119], [10.017, 2.012, 15.002], [5.82, 7.902, 19.673], [8.183, 2.8, 14.318], [7.319, 5.52, 11.061], [9.435, 8.524, 19.007], [2.67, 7.586, 11.909], [9.381, 8.722, 12.615], [3.294, 4.064, 14.136], [6.085, 5.046, 16.113], [0.252, 3.755, 16.662], [8.13, 10.314, 17.553], [3.765, 6.126, 13.299], [4.622, 3.542, 17.754], [3.701, 0.622, 11.834], [9.445, 6.635, 14.341], [9.656, 4.94, 12.394], [8.171, 7.398, 16.942], [0.915, 3.217, 20.312], [5.715, 10.242, 15.445], [2.142, 4.983, 18.492]]}, "run_times": ["melt and quench of 2 cells with the learned potential PET-MAD, 64 runs (164 atoms): 2,238 to 6,788 s each on 4 vCPUs (AMD EPYC, Intel Xeon).", "r²SCAN relaxation, 128 runs (164 atoms): 142 to 1,430 s each on 16 vCPUs (AMD EPYC, Intel Xeon).", "HSE06 single point, 4 runs (164 atoms): 454 to 847 s each on 16 vCPUs (AMD EPYC, Intel Xeon)."]}